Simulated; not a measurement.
{"formula": "Pd8Ga2Al", "space_group": "C2/m", "property": "orbital make-up of the electronic states", "method": {"name": "r²SCAN, with Löwdin's projections of the states", "program": "our DFT code", "known_error": "In our tests on 61 crystals, our DFT code and VASP agreed within 0.05 eV on a centre and 1 point on a share nine times in ten, but another choice of orbitals often changes a share by 10 to 60% of itself, and typically moves a centre by 0.1 eV, or by 0.3 for an early metal's d and 0.7 for a metal's p."}, "notes": ["Our DFT code projects the states on free atoms' orbitals, made orthogonal by Löwdin's method, and our own script averages over energy, so counts and shares are approximate.", "A shell's centre is the mean energy of the middle 80% of its filled states, over all its element's atoms, and its marks are the means around their 10% and 90% points. Its count includes its share of the bonds, so a formally empty shell has one too.", "Energies are from the Fermi level, and states are counted down to −12 eV, or −17 for Ga 4s, Ga 4p and Al 3p. A shell may have gaps between its marks, so its centre is a mean and needn't be a level. Weight in a distant band can pull a mark far out, and the centre too.", "Densities of states are of both spins, and are converged to about 5%, except beside narrow peaks and in dips. Those at the Fermi level are averaged over about 0.1 eV, so beside a steep edge they take in its tail.", "The rest of the states lies in shells that aren't named, such as most elements' outer s, or in no orbital, as between the atoms. Most metals' empty p shells aren't projected on, so their neighbours' counts and shares take in part of that weight."], "values": {"filled_shells": {"Pd 4d": {"electrons_per_atom": 9.3, "centre_eV": -2.91, "lower_mark_eV": -4.9, "upper_mark_eV": -1.1}, "Ga 4s": {"electrons_per_atom": 1.1, "centre_eV": -7.17, "lower_mark_eV": -8.8, "upper_mark_eV": -2.0}, "Ga 4p": {"electrons_per_atom": 2.0, "centre_eV": -3.93, "lower_mark_eV": -6.1, "upper_mark_eV": -0.9}, "Al 3p": {"electrons_per_atom": 2.0, "centre_eV": -3.7, "lower_mark_eV": -5.6, "upper_mark_eV": -0.8}}, "states_at_the_fermi_level_per_eV_per_atom": 0.36, "mean_states_per_eV_per_atom_in_ranges_from_the_fermi_level": {"−1.5 to 0 eV": 0.92, "−0.3 to 0 eV": 0.36, "0 to 0.3 eV": 0.35, "0 to 1.5 eV": 0.32}, "shares_at_the_fermi_level_percent": {"Pd 4d": 53, "Ga 4p": 18, "Al 3p": 8, "Ga 4s": 5, "the rest": 16}, "states_at_the_fermi_level_per_eV_per_atom_of_its_element": {"Pd 4d": 0.26, "Ga 4s": 0.093, "Ga 4p": 0.35, "Al 3p": 0.31}}, "structure": {"cell": {"a": 13.739, "b": 4.089, "c": 6.076, "beta": 108.33}, "sites": [["Pd", "4i", 0.0987, 0, 0.4623], ["Pd", "4i", 0.1717, 0, 0.9366], ["Pd", "4i", 0.3335, 0, 0.761], ["Pd", "4i", 0.4667, 0, 0.2449], ["Ga", "4i", 0.2956, 0, 0.3309], ["Al", "2a", 0, 0, 0]], "relaxed_in": "r²SCAN", "starting_structure": "a calculated one from the Alexandria database"}, "ground_state": {"method": "r²SCAN", "program": "our DFT code", "energy_above_hull_meV_per_atom": 44, "magnetic_order": "none"}, "notes_on_the_results": {"notes": ["Within 1.5 eV of the Fermi level the density of states, per eV and atom and averaged over about 0.1 eV, is highest (1.66) at the lower end of that range. Within 1.5 eV of the Fermi level it is lowest (0.27) at the upper end of that range."]}, "run_times": {"this_property": ["Our DFT code, r²SCAN single point with density of states (11 atoms, 486 k-points, 3,468-point k-mesh for the density of states): 2.2 min on 16 vCPUs (Intel Xeon)."]}}